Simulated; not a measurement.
{"formula": "NiVTe5", "space_group": "Cmcm", "property": "band gap", "method": {"name": "HSE06, without phonons or spin–orbit coupling", "program": "dft", "known_error": "In our tests HSE06 left no gap in two magnets that are measured to have one of about 1 eV or more."}, "notes": ["The calculation keeps the crystal's symmetry, so it could miss a gap that needs orbitals or charges to order, or atoms to pair.", "The remaining notes are on the crystal's structure and ground state.", "r²SCAN+rVV10 can give a metal moments that are too large, or that the real one lacks, and can choose the wrong order."], "values": {"band_gap_eV": 0.0}, "structure": {"cell": {"a": 3.633, "b": 12.979, "c": 15.016}, "sites": [["Ni", "4a", 0, 0, 0], ["V", "4c", 0, 0.4865, 0.25], ["Te", "4c", 0, 0.8297, 0.25], ["Te", "8f", 0, 0.0981, 0.1461], ["Te", "8f", 0, 0.3937, 0.0772]], "relaxed_in": "r²SCAN+rVV10", "starting_structure": "a guess, made by putting other elements into another crystal's structure, and relaxing or resizing it with learned potentials"}, "ground_state": {"method": "r²SCAN+rVV10", "program": "dft", "energy_above_hull_meV_per_atom": 77, "band_gap_eV": 0.0, "band_gap_with_spin_orbit_eV": 0.0, "magnetic_order": "antiferromagnetic"}, "run_times": {"this_property": ["HSE06 single point with band energies, 2 runs (28 atoms, 12 k-points, bands at 9 k-points, spin-polarised): 95 s to 5.3 min each on 32 vCPUs (AMD EPYC).", "PBEsol+U single point, 4 runs (28 atoms, 6 k-points, spin-polarised): 21 to 28 s each on 4 vCPUs, summing to 1.7 min.", "PBEsol+U search for the lowest filling of the orbitals (28 atoms, 6 k-points, spin-polarised, light settings): 6.4 min on 4 vCPUs (Intel Xeon).", "Together these used 4.2 vCPU-hours."]}}